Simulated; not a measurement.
{"formula": "ScZrAl2", "space_group": "Pmma", "property": "a calculation that gave no result", "of": {"calculation": "magnetocrystalline anisotropy", "settings": {"functional": "r2SCAN", "self-consistent": false}}, "method": {"name": "magnetocrystalline anisotropy, for the crystal as relaxed in r²SCAN", "program": "dft"}, "caution": "The crystal's structure or ground state is in some doubt; see the notes after the results.", "structure": {"cell": {"a": 6.328, "b": 3.015, "c": 8.111}, "sites": [["Sc", "2e", 0.25, 0, 0.0198], ["Zr", "2e", 0.25, 0, 0.4792], ["Al", "4j", 0.0351, 0.5, 0.7491]], "relaxed_in": "r²SCAN", "starting_structure": "a calculated one from the Alexandria database"}, "ground_state": {"method": "r²SCAN", "program": "dft", "energy_above_hull_meV_per_atom": 36, "magnetic_order": "ferromagnetic", "kind_of_order_is_decided_in_this_method": false}, "notes_on_the_results": {"notes": ["The anisotropy is not settled, since the spins' response to spin–orbit coupling could not be solved.", "The remaining notes are on the crystal's structure and ground state.", "The magnetic order is undecided, since the lowest states are too close to rank with confidence. DFT often gives a metal weak moments that the real one lacks, so this one's may not be real."]}, "run_times": {"this_calculation": ["r²SCAN single point with force-theorem magnetic anisotropy, stopped by an error (8 atoms, 360 k-points, spin-polarised): 37 s on 16 vCPUs (Intel Xeon)."]}}